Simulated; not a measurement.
{"title": "SiH₃* → SiH₂* + H*, at the two atoms of one dimer (Si–SiH₃ and Si–H) on Si(001)-2×1, with one Ge atom in the nearest like top site that isn't bonded to the site", "sort": "decomposition of an adsorbed fragment", "process": "epitaxy on Si from the vapour, or its doping, pretreatment or contamination", "equation": "SiH₃* → SiH₂* + H*", "surface": "Si(001)-2×1, with one Ge atom in the nearest like top site that isn't bonded to the site: rows of dimers, eight to a cell. It is clean but for the reacting site. The site is the two atoms of one dimer (Si and Si), of which the first bears SiH₃ and the second H. In the equation, * marks a group on the surface.", "series": [{"series": "decomposition of an adsorbed fragment, as a guest atom changes (reaction: SiH₃* → SiH₂* + H*; crystal: Si; face: (001)-2×1; cover of the other sites: none; other atom's group: H; at the two atoms of one dimer (Si–SiH₃ and Si–H))", "what_changes": "a guest atom", "here": "with one Ge atom in the nearest like top site that isn't bonded to the site"}, {"series": "decomposition of an adsorbed fragment, as the reaction changes (crystal: Si; face: (001)-2×1; cover of the other sites: none; site: the two atoms of one dimer; other atom's group: H; a guest atom: with one Ge atom in the nearest like top site that isn't bonded to the site)", "what_changes": "the reaction", "here": "SiH₃* → SiH₂* + H*, at the two atoms of one dimer (Si–SiH₃ and Si–H)"}], "method": {"slab": "The slab has 7 atomic layers, and was built at the bulk's r²SCAN+rVV10 lattice constants. Its lowest two layers are held, as is the underside's ending of H. The top's reconstruction and cover were chosen, and weren't tested against others. For this record DFT relaxed all but the 64 held atoms of the slab's 149 (GeSi₁₁₂H₃₆), in a periodic cell of 15.37 by 15.37 Å at 90° (2.36 nm²) that is 25 Å high.", "dft": "Plane-wave PAW DFT in our DFT code, with a cutoff of 510 eV (around which the plane waves fade out), the single k-point (0.25, 0.25), Gaussian smearing of 0.02 eV and a dipole correction. Structures were converged on r²SCAN+rVV10's own forces, to 0.03 eV/Å unless a doubt says otherwise, by our optimiser, in which a learned potential only chooses the next point. Each energy is then a single point with a search for lower electronic states, magnetic ones included. The values in HSE06-D3(BJ), rev-vdW-DF2 and RPBE are such single points on r²SCAN+rVV10's structures, and not those methods' own minima or saddles. RPBE has no dispersion term, so can put a state that dispersion binds, as it does a large adsorbed molecule, far too high.", "search": "Paths were searched with the potential PET-MAD (PET-MAD-S 1.6, learned from r²SCAN without spin), with D3(BJ) added. From 13 choices of reacting atoms it relaxed 111 poses with the bonds half made, tried to climb from 18 of them to saddles, and drove the bonds from 10 other starts, and found 9 paths, repeats included. The choices were of these sorts: the group's H moves to a surface Ge atom that is two bonds from its site, and its Si atom bonds to a surface Si atom that is bonded to its site; the group's H moves to a surface Ge atom that is two bonds from its site, and its Si atom bonds to a surface Si atom that is two bonds from its site; the group's H moves to a surface Ge atom that is two bonds from its site, and its Si atom bonds to a surface Si atom that is three or more bonds from its site; the group's H moves to a surface Si atom that is two bonds from its site, and its Si atom bonds to a surface Si atom that is bonded to its site; the group's H moves to a surface Si atom that is two bonds from its site, and its Si atom bonds to a surface Ge atom that is two bonds from its site; the group's H moves to a surface Si atom that is two bonds from its site, and its Si atom bonds to a surface Si atom that is three or more bonds from its site; the group's H moves to a surface Si atom that is three or more bonds from its site, and its Si atom bonds to a surface Si atom that is bonded to its site; the group's H moves to a surface Si atom that is three or more bonds from its site, and its Si atom bonds to a surface Ge atom that is two bonds from its site; and 2 more. 2 of the lowest paths were then tried in DFT. The record gives one that runs downhill from the gas if there is one, and otherwise the lowest, preferring those without side reactions. Each saddle has a negative curvature in DFT, and was followed down on both sides. A lower path, or another reaction altogether, may exist.", "zero_point_terms": "They are harmonic, from the vibrations of 13 atoms at and around the reacting bonds, with all the others held. Each is for r²SCAN+rVV10's own states, and needn't suit a method whose value is between others.", "warnings": "The optimiser's points go through the program's interface for dynamics, which can warn of a trajectory's energy whenever the search jumps to an unrelated structure. A real change of electronic state at a given structure shows against its single point, and is then listed as a doubt."}, "known_errors": ["This sort of step missed our check against measurements. Against a barrier that we estimated from the measured lifetime of SiH₃ on Si(001) and an assumed prefactor, with zero-point terms added and the lowest of our mechanisms, r²SCAN+rVV10 was 0.34 eV too low (36% of its size). On the same structures the error was 0.34 eV (37%) in HSE06-D3(BJ), 0.53 eV (56%) in rev-vdW-DF2, 0.40 eV (43%) in RPBE.", "In 94 random steps of this kind, a second search with two to four times the tries found a path more than 0.1 eV lower, or one with no barrier, in 6, where barriers averaged 1.0 eV. Six slower ones hadn't ended, and neither search can find a mechanism that wasn't among its routes.", "On our structures, mostly of non-metals, VASP's single points repeated 133 of r²SCAN+rVV10's barriers to 0.008 eV on average (1% of their mean size), and 159 reaction energies to 0.012 eV (1%). A finer k-mesh moved such values by under 0.01 eV on average (under 1%), and by 0.17 eV at most.", "Energies are electronic ones, extrapolated to no smearing, with no zero-point, thermal or entropy terms and no spin–orbit coupling. They hold for this slab and coverage, and the slab's size wasn't varied for this case."], "doubts": ["Some of these results are doubtful; see the notes after them."], "reacting_bonds": {"site_and_mechanism": "the group's H moves to a surface Si atom that is three or more bonds from its site, and its Si atom bonds to a surface Ge atom that is two bonds from its site", "bonds_to_form": ["H147–Si10", "Si146–Ge7"], "bonds_to_break": ["Si146–H147"]}, "outcome": "Two saddles were found on the path.", "values": [{"quantity": "barrier", "definition": "The energy of saddle 1 less that of the surface before the step. It's the path's largest rise from a minimum to a later saddle. The path itself starts 0.14 eV above the latter, and no barrier between those two was calculated.", "eV": {"r²SCAN+rVV10": 0.88, "HSE06-D3(BJ)": 1.01, "rev-vdW-DF2": 1.03, "RPBE": 1.13}, "agreement": "The slab's 3 methods with dispersion span 0.15 eV, or 17% of r²SCAN+rVV10's value.", "zero_point_term_to_add_eV": {"r²SCAN+rVV10": -0.11}}, {"quantity": "reverse barrier", "definition": "The energy of saddle 1 less that of the path's end. It's the largest such rise on the way back from the path's end.", "eV": {"r²SCAN+rVV10": 1.32, "HSE06-D3(BJ)": 1.31, "rev-vdW-DF2": 1.08, "RPBE": 1.1}, "agreement": "The slab's 3 methods with dispersion span 0.24 eV, or 18% of r²SCAN+rVV10's value.", "zero_point_term_to_add_eV": {"r²SCAN+rVV10": -0.12}}, {"quantity": "reaction energy", "definition": "The energy of the path's end less that of the surface before the step. It's negative where the step releases energy. The product is the minimum in which this path ends, and may not be the lowest.", "eV": {"r²SCAN+rVV10": -0.44, "HSE06-D3(BJ)": -0.31, "rev-vdW-DF2": -0.05, "RPBE": 0.03}, "agreement": "The slab's 3 methods with dispersion agree on the sign, and span 0.39 eV, or 89% of r²SCAN+rVV10's value.", "zero_point_term_to_add_eV": {"r²SCAN+rVV10": 0.01}}, {"quantity": "reaction energy to the lowest product found", "definition": "The same equation's energy, to the lowest product of a separate search over sites and conformers, which was built by rule and relaxed by DFT. No path to that product was calculated. This case's series take this value. Its route or site, before it relaxed: the group's Si atom bridges to a Si atom of the next dimer along the row, and what it loses takes that dimer's other atom. In it Si15 is bonded to Si27, Si16, Si31 and Si146; Si16 is bonded to H147, Si28, Si32 and Si15; Si146 is bonded to H149, H148, Si15 and Si11; H147 is bonded to Si16.", "eV": {"r²SCAN+rVV10": -0.91, "HSE06-D3(BJ)": -0.84, "rev-vdW-DF2": -0.77, "RPBE": -0.71}, "agreement": "The slab's 3 methods with dispersion agree on the sign, and span 0.14 eV, or 15% of r²SCAN+rVV10's value. RPBE, without dispersion, has the same sign as r²SCAN+rVV10."}], "rate_constants": {"about": "log₁₀ of rates in s⁻¹ over one saddle at one site, by harmonic transition-state theory. Each takes its method's energies, and r²SCAN+rVV10's quantum vibrations of the atoms that the zero-point terms cover, with those under 50 cm⁻¹ raised to that. The spread is that of the methods with dispersion. It isn't the whole error, since tunnelling, other paths, anharmonic motion and the other atoms' entropy are left out. None is given where a barrier is too low for the theory, or from a molecule that the method binds by under 3kT. They haven't been checked against measurements, and aren't rates of growth or etching.", "tables": [{"of": "From the surface before the step over saddle 1.", "rates": [{"celsius": 400, "log10_per_second": {"r²SCAN+rVV10": 6.5, "HSE06-D3(BJ)": 5.5, "rev-vdW-DF2": 5.4, "RPBE": 4.6}, "spread_in_decades": 1.1}, {"celsius": 600, "log10_per_second": {"r²SCAN+rVV10": 7.9, "HSE06-D3(BJ)": 7.2, "rev-vdW-DF2": 7.0, "RPBE": 6.5}, "spread_in_decades": 0.9}, {"celsius": 800, "log10_per_second": {"r²SCAN+rVV10": 8.7, "HSE06-D3(BJ)": 8.2, "rev-vdW-DF2": 8.1, "RPBE": 7.6}, "spread_in_decades": 0.6}, {"celsius": 1000, "log10_per_second": {"r²SCAN+rVV10": 9.4, "HSE06-D3(BJ)": 8.9, "rev-vdW-DF2": 8.8, "RPBE": 8.4}, "spread_in_decades": 0.6}]}, {"of": "Backwards from the path's end over saddle 1.", "rates": [{"celsius": 400, "log10_per_second": {"r²SCAN+rVV10": 4.6, "HSE06-D3(BJ)": 4.7, "rev-vdW-DF2": 6.4, "RPBE": 6.3}, "spread_in_decades": 1.8}, {"celsius": 600, "log10_per_second": {"r²SCAN+rVV10": 6.8, "HSE06-D3(BJ)": 6.8, "rev-vdW-DF2": 8.2, "RPBE": 8.1}, "spread_in_decades": 1.4}, {"celsius": 800, "log10_per_second": {"r²SCAN+rVV10": 8.2, "HSE06-D3(BJ)": 8.2, "rev-vdW-DF2": 9.3, "RPBE": 9.2}, "spread_in_decades": 1.1}, {"celsius": 1000, "log10_per_second": {"r²SCAN+rVV10": 9.1, "HSE06-D3(BJ)": 9.1, "rev-vdW-DF2": 10.1, "RPBE": 10.0}, "spread_in_decades": 1.0}]}]}, "notes": ["Where two minima follow each other on the path, the saddle between them wasn't located. They can differ in conformation or in bonding.", "HSE06-D3(BJ)'s values are less sure, since the program warned of the surface before the step, saddle 1, saddle 2 and the path's end (dispersion reference change)."], "states": {"about": "All of these are r²SCAN+rVV10's, unless a key names another method. An atom's number is its place in the cell, and a bonded neighbour is any atom within about 1.3 times the sum of the covalent radii, which at a saddle can be a mere contact. Energies count from the surface before the step, with any arriving gas far away. An imaginary wavenumber is from DFT's curvature along a direction that the optimiser's model gave, so its size is a lower limit. Stiff vibrations are the harmonic ones above 1300 cm⁻¹, of the atoms around the reacting bonds alone. Bader's charges are left out where their basins were doubtful, and on a slab with covalent bonds between like atoms, where their signs can mislead. Löwdin's are on another scale, and are too positive by the electrons that their orbitals miss, as their mean shows. Atoms' moments are Hirshfeld's. A slab's gap and edges are those of the whole thin slab at its k-points, surface states and underside included, so they aren't the material's own. Those points omit Γ, so they can overstate even the slab's gap, and serve only to compare states. The dipole is the whole cell's, and is positive where its positive end is on top.", "in_order": [{"state": "the surface before the step", "is": "a minimum", "energy_eV": 0.0, "lengths_Å": {"H147–Si10": 3.5, "Si146–Ge7": 4.36, "Si146–H147": 1.49}, "stiff_vibrations_per_cm": [2196, 2212, 2217], "bonded_neighbours_Å": {"Ge7": "Si8 2.42, Si19 2.46, Si23 2.47", "Si10": "Si9 2.33, Si26 2.39, Si22 2.39", "Si146": "H149 1.48, H148 1.49, H147 1.49, Si11 2.34", "H147": "Si146 1.49"}, "loewdin_charges_e": {"Ge7": -0.18, "Si10": -0.12, "Si146": 0.41, "H147": -0.07, "mean of all atoms": 0.04}, "gap_eV": {"r²SCAN+rVV10": 0.64, "HSE06-D3(BJ)": 1.02}, "band_edges_from_the_vacuum_eV": {"r²SCAN+rVV10": {"highest_filled": -5.29, "lowest_empty": -4.65}, "HSE06-D3(BJ)": {"highest_filled": -5.46, "lowest_empty": -4.44}}, "dipole_e_Å": -0.22}, {"state": "the path's start", "is": "a minimum", "energy_eV": 0.14, "lengths_Å": {"H147–Si10": 4.09, "Si146–Ge7": 4.31, "Si146–H147": 1.49}}, {"state": "saddle 1", "is": "a saddle", "energy_eV": 0.88, "lengths_Å": {"H147–Si10": 1.66, "Si146–Ge7": 4.36, "Si146–H147": 1.99}, "angles_deg": {"Si146–H147–Si10": 156, "H147–Si146–Ge7": 109}, "imaginary_wavenumber_per_cm": 851, "stiff_vibrations_per_cm": [2181, 2208], "bonded_neighbours_Å": {"Ge7": "Si8 2.42, Si19 2.46, Si23 2.48", "Si10": "H147 1.66, Si26 2.34, Si22 2.35, Si9 2.43", "Si146": "H149 1.49, H148 1.49, Si11 2.35", "H147": "Si10 1.66"}, "loewdin_charges_e": {"Ge7": -0.19, "Si10": 0.15, "Si146": 0.34, "H147": -0.07, "mean of all atoms": 0.04}, "moments_muB": {"cell": 2.0, "Si9": 0.63, "Si146": 0.39, "Si10": 0.24}, "gap_eV": {"r²SCAN+rVV10": 0.59, "HSE06-D3(BJ)": 0.92}, "dipole_e_Å": -0.13}, {"state": "intermediate 1", "is": "a minimum", "energy_eV": 0.49, "lengths_Å": {"H147–Si10": 1.49, "Si146–Ge7": 4.28, "Si146–H147": 3.8}}, {"state": "intermediate 2", "is": "a minimum", "energy_eV": 0.49, "lengths_Å": {"H147–Si10": 1.49, "Si146–Ge7": 3.98, "Si146–H147": 4.06}}, {"state": "saddle 2", "is": "a saddle", "energy_eV": 0.51, "lengths_Å": {"H147–Si10": 1.49, "Si146–Ge7": 3.42, "Si146–H147": 4.16}, "angles_deg": {"Si146–H147–Si10": 120, "H147–Si146–Ge7": 105}, "imaginary_wavenumber_per_cm": 61, "stiff_vibrations_per_cm": [2170, 2174, 2201], "bonded_neighbours_Å": {"Ge7": "Si8 2.43, Si23 2.46, Si19 2.49", "Si10": "H147 1.49, Si26 2.36, Si22 2.36, Si9 2.38", "Si146": "H149 1.49, H148 1.49, Si11 2.31", "H147": "Si10 1.49"}, "loewdin_charges_e": {"Ge7": -0.17, "Si10": 0.18, "Si146": 0.28, "H147": -0.04, "mean of all atoms": 0.04}, "moments_muB": {"cell": 0.0, "Si146": -0.61, "Si9": 0.58}, "gap_eV": {"r²SCAN+rVV10": 0.5, "HSE06-D3(BJ)": 0.82}, "dipole_e_Å": -0.17}, {"state": "the path's end", "is": "a minimum", "energy_eV": -0.44, "lengths_Å": {"H147–Si10": 1.49, "Si146–Ge7": 2.45, "Si146–H147": 4.4}, "stiff_vibrations_per_cm": [2151, 2169, 2175], "bonded_neighbours_Å": {"Ge7": "Si23 2.40, Si8 2.44, Si19 2.45, Si146 2.45", "Si10": "H147 1.49, Si26 2.36, Si22 2.36, Si9 2.39", "Si146": "H149 1.49, H148 1.49, Si11 2.40, Ge7 2.45", "H147": "Si10 1.49"}, "loewdin_charges_e": {"Ge7": -0.09, "Si10": 0.18, "Si146": 0.37, "H147": -0.04, "mean of all atoms": 0.04}, "moments_muB": {"cell": 0.0, "Si8": -0.58, "Si9": 0.58}, "gap_eV": {"r²SCAN+rVV10": 0.63, "HSE06-D3(BJ)": 0.97}, "dipole_e_Å": -0.09}]}, "structures": {"about": "Positions in Å of the reacting groups and the atoms that hold them, with the vacuum along +z. The slab is periodic in its plane, so two bonded atoms may be printed a cell apart. The minima and saddles are r²SCAN+rVV10's.", "the path's start": "Ge7 8.22 3.86 15.38; Si8 10.50 3.81 14.56; Si9 0.50 7.69 15.17; Si10 2.69 7.69 14.52; Si11 8.32 7.69 14.97; Si19 7.78 2.02 13.81; Si22 3.75 5.75 13.76; Si23 7.80 5.71 13.80; Si26 3.75 9.62 13.76; Si146 7.42 7.71 17.13; H147 5.94 7.75 17.01; H148 7.80 6.49 17.88; H149 7.87 8.91 17.88", "saddle 1": "Ge7 8.20 3.87 15.37; Si8 10.48 3.81 14.56; Si9 0.81 7.69 14.96; Si10 3.24 7.69 14.97; Si11 8.13 7.69 14.95; Si19 7.77 2.02 13.81; Si22 3.76 5.78 13.70; Si23 7.78 5.70 13.75; Si26 3.76 9.59 13.70; Si146 6.43 7.67 16.58; H147 4.52 7.69 16.03; H148 6.34 6.43 17.39; H149 6.36 8.86 17.46", "saddle 2": "Ge7 8.22 3.95 15.38; Si8 10.51 3.82 14.57; Si9 0.67 7.69 14.90; Si10 3.05 7.69 15.00; Si11 8.34 7.66 14.95; Si19 7.76 2.04 13.85; Si22 3.75 5.80 13.76; Si23 7.81 5.72 13.72; Si26 3.74 9.58 13.76; Si146 7.63 6.89 17.01; H147 3.60 7.69 16.38; H148 6.18 6.55 17.05; H149 8.03 7.61 18.26", "the path's end": "Ge7 8.42 4.07 15.05; Si8 10.84 3.88 14.93; Si9 0.68 7.68 14.90; Si10 3.06 7.69 15.00; Si11 8.37 7.52 14.97; Si19 7.74 2.02 13.89; Si22 3.77 5.80 13.76; Si23 7.87 5.79 13.47; Si26 3.73 9.58 13.76; Si146 7.61 5.85 16.53; H147 3.62 7.69 16.38; H148 6.12 5.81 16.44; H149 7.99 5.86 17.97"}, "notes_on_the_results": {"doubts": ["The program warned of the lowest product in HSE06-D3(BJ) (dispersion reference change).", "The total spin changes between the path's start and saddle 1. The crossing between the spin states wasn't calculated, and may lie higher or slow the step.", "The total spin changes between saddle 1 and intermediate 1. The crossing between the spin states wasn't calculated, and may lie higher or slow the step.", "The single point of saddle 1 has a force of 0.10 eV/Å, where the run that made its structure had 0.02."]}, "run_times": ["relaxations with the learned potential PET-MAD and D3(BJ) (149 atoms): 110 s on 8 vCPUs (AMD EPYC).", "r²SCAN+rVV10 relaxation in our DFT code, with the learned potential PET-MAD choosing the steps, 14 runs (149 atoms): 64 to 626 s each on 16 vCPUs (AMD EPYC, Intel Xeon).", "r²SCAN+rVV10 single point in our DFT code, with a search for lower electronic states, 25 runs (149 atoms): 135 to 779 s each on 16 vCPUs (AMD EPYC, Intel Xeon).", "search for the step's paths with the learned potential PET-MAD and D3(BJ) (149 atoms): 4,438 s on 16 vCPUs (AMD EPYC).", "r²SCAN+rVV10 search for saddles and their ends in our DFT code, with the learned potential PET-MAD choosing the steps, 2 runs (149 atoms): 4,340 to 13,575 s each on 16 vCPUs (AMD EPYC).", "rev-vdW-DF2 single point in our DFT code, with a search for lower electronic states, 2 runs (149 atoms): 61 to 116 s each on 16 vCPUs (AMD EPYC, Intel Xeon).", "RPBE single point in our DFT code, with a search for lower electronic states, 2 runs (149 atoms): 94 to 143 s each on 16 vCPUs (Intel Xeon).", "HSE06-D3(BJ) single point in our DFT code, with a search for lower electronic states (149 atoms): 25 s on one H200.", "rev-vdW-DF2 single points on 3 structures in our DFT code, with a search for lower electronic states (149 atoms): 632 s on 16 vCPUs (AMD EPYC).", "RPBE single points on 3 structures in our DFT code, with a search for lower electronic states (149 atoms): 572 s on 16 vCPUs (AMD EPYC).", "HSE06-D3(BJ) single points on 3 structures in our DFT code, with a search for lower electronic states (149 atoms): 86 s on one H200.", "r²SCAN+rVV10 force constants by finite differences in our DFT code, 4 runs (149 atoms): 1,056 to 4,863 s each on 16 vCPUs (AMD EPYC, Intel Xeon).", "search for the lowest product with the learned potential PET-MAD and D3(BJ) (149 atoms): 481 s on 16 vCPUs (AMD EPYC).", "HSE06-D3(BJ) single point in our DFT code, with a search for lower electronic states (149 atoms): 689 s on 16 vCPUs (AMD EPYC)."]}